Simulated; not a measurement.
{"formula": "Li", "space_group": "Im-3m", "property": "orbital make-up of the electronic states", "method": {"name": "r²SCAN, with Löwdin's projections of the states", "program": "our DFT code", "known_error": "In our tests on 61 crystals, our DFT code and VASP agreed within 0.05 eV on a centre and 1 point on a share nine times in ten, but another choice of orbitals often changes a share by 10 to 60% of itself, and typically moves a centre by 0.1 eV, or by 0.3 for an early metal's d and 0.7 for a metal's p."}, "notes": ["Densities of states are of both spins, and are converged to about 5%, except beside narrow peaks and in dips. Those at the Fermi level are averaged over about 0.1 eV, so beside a steep edge they take in its tail."], "values": {"states_at_the_fermi_level_per_eV_per_atom": 0.43, "mean_states_per_eV_per_atom_in_ranges_from_the_fermi_level": {"−1.5 to 0 eV": 0.36, "−0.3 to 0 eV": 0.41, "0 to 0.3 eV": 0.48, "0 to 1.5 eV": 0.45}}, "structure": {"cell": {"a": 3.477}, "sites": [["Li", "2a", 0, 0, 0]], "relaxed_in": "r²SCAN", "starting_structure": "a measured one from the Crystallography Open Database"}, "ground_state": {"method": "r²SCAN", "program": "our DFT code", "energy_above_hull_meV_per_atom": 0, "magnetic_order": "none"}, "notes_on_the_results": {"notes": ["This analysis names no shell of its elements.", "Within 1.5 eV of the Fermi level the density of states, per eV and atom and averaged over about 0.1 eV, is highest (0.54) at +0.35 eV. Within 1.5 eV of the Fermi level it is lowest (0.30) at the lower end of that range."]}, "run_times": {"this_property": ["Our DFT code, r²SCAN single point with density of states (1 atom, 14×14×14 k-mesh, 27×27×27 k-mesh for the density of states): 3 s on 4 vCPUs (AMD EPYC)."]}}